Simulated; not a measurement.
{"step": "Ni(CH2CHCH2)2* → Ni(CH2CHCH2)(CH2CHCH)* + H*", "covered_by": "Cl*, 6 in the cell, or 5.2 a nm²", "face": "NiSi(111)", "about": "Part of a network of reactions for the thermal atomic layer deposition of NiSi on itself. The slab was cut from the crystal at rev-vdW-DF2's lattice (a = 5.156, b = 3.364, c = 5.600 Å), and is 8.2 Å thick, with its lowest 57% of atoms held and Ni and Si outermost. In rev-vdW-DF2 it had the lowest surface energy, by only 1 to 3%, of 39 endings of 9 low-index faces that aren't polar, each in its smallest cell, at chemical potentials midway between those of the film's equilibria with its two neighbouring solids. In rev-vdW-DF2's tests of this slab with Cl, CO and an adatom, a finer k-mesh than the energies' moved an energy of adsorption by up to 0.01 eV (0.8%), a wider cell (where the site was the same) by 0.009 eV (0.7%), and more held layers by 0.03 eV (2.3%), where the percentages are of those energies' mean size.", "method": "Plane-wave PAW DFT in our DFT code. rev-vdW-DF2 made the structures and vibrations, from starts that learned potentials proposed, and r²SCAN+rVV10, optB88-vdW and RPBE are single points on those structures. optB88-vdW is close kin to rev-vdW-DF2, so their agreement shows little. RPBE has no dispersion, so it binds large fragments too weakly, to the slab and to each other. A star marks what is adsorbed. Energies are electronic, with no zero-point energy unless they say so. PET-MAD ran with D3 dispersion. The slab is Ni42Si48, with its lowest 51 atoms held, in a cell of 1.16 nm² by 25 Å, with a dipole correction. Its k-mesh is 2×2 shifted for structures and 3×3 shifted for energies, which are extrapolated from a Gaussian smearing of 0.2 eV. Each energy had a search for lower electronic states. rev-vdW-DF2's also tested for a magnet, and the other methods have spin only where it found one. In a bond or a structure the slab's atoms are marked (s) and the layer's (l), and z is from the slab's highest atom under the layer alone. Atoms count as bonded within 1.22 times the sum of their covalent radii plus 0.1 Å, and hollows of different stacking aren't told apart. Wavenumbers are with the slab held still, so by the reduced mass the stretch of a bond to one of its atoms is too low, by up to about half where that atom is much the lighter. The layer is held still too, so the stretch of a heavy atom's bond to one of its light atoms can be several times too low. The layer's copies are spectators, and whatever the equation names is added to them. Every structure has that same count, which stay whole on the slab but are arranged anew, and its energy is taken against the layer alone, as its own search arranged it, which needn't be the lowest way. What is added can squeeze the spectators into the rest of a small cell, which can cost more than on a wide face at this coverage. Only a metal atom that is added, bare or in a complex, may bond to spectators, and not if one of its ligands is their like. Any other bond to one counts as another species, and so as another step. Whether such a layer would form, or last at a process's temperature, isn't tested here. Each reactant and product is at its lowest found, in a cell of its own with the whole layer. But Ni(CH2CHCH2)2* was sought by landing the free molecule, so a lower form may lie behind a barrier. A path may pass through such a form, and the values still count from the given one.", "the_layer_alone_in_rev-vdW-DF2": {"copies_by_their_bonds": {"Cl to 1 Si": 6}}, "search": "The learned potential PET-MAD began 18 scans and 40 guesses with the bonds half made, tried tops in 112 further arrangements of the spectators, and refined the lowest. DFT tried 2 of its lowest paths, and a lower one may exist. Moves between sites, of the spectators too, are taken to be faster than the step.", "known_errors": ["Against 15 barriers of small molecules on Ru, Rh, Ir and NiAl, derived from measurements (three are those of functionals that match molecular beams, one of them RPBE), the mean absolute error was 0.41 eV (46% of the mean size) in rev-vdW-DF2, 0.50 (55%) in r²SCAN+rVV10, 0.35 (39%) in optB88-vdW and 0.16 (18%) in RPBE. On average rev-vdW-DF2 put the 7 from the gas 0.56 eV (77%) too low, the 5 splittings on the surface 0.29 eV (31%) too low and the 3 recombinations 0.28 eV (22%) too high. In rev-vdW-DF2, 29 differences between them of over 0.2 eV (0.87 on average) were 58% off, and 86% had the right sign. So rev-vdW-DF2 missed our pass mark (0.2 eV and 25%, with differences under 50% off and 85% right in sign). RPBE met it. Trends between faces are barely tested. No measured case had a halogen, a precursor or a large ligand, or was on Mo or a silicide.", "In all 26 whole reactions that were checked against tabulated enthalpies (of metal halides, carbonyls and RuO₄), all four methods put the way from the gaseous precursor to the film too far uphill, by a mean 1.6 to 1.9 eV a molecule (47% to 57% of the mean size). Their spread doesn't show this error, and how it's shared among the steps is unknown.", "That check is of clean faces. Among spectators only two values were checked, water's binding among O on Ru and CO's barrier to burning among O on Rh (with 0.44 of a layer, against the measured 0.5), and the mean absolute error was 0.18 eV (20% of the mean size) in rev-vdW-DF2, 0.33 (37%) in r²SCAN+rVV10, 0.18 (21%) in optB88-vdW and 0.27 (30%) in RPBE. These are too few for a pass.", "A lower arrangement may exist. A fragment that is no step's reactant has seldom had such a start.", "Of 161 random states and tops on covered faces, a search twice as long from another seed found one lower by over 0.1 eV for 29 (18%), by 1.12 eV at most, and only a higher one for 25. It found one for 1 of the 2 that had none.", "In 14 random cases with no spin in the narrower cells, VASP's r²SCAN+rVV10 gave the saddles' heights over their two ends within 0.008 eV of this program's on average (1.0% of their mean size), and 0.04 eV at worst."], "outcome": "The top is a saddle that was converged on DFT's forces, with a negative curvature along its mode. DFT relaxations from its two sides gave the structures before and after it. Those could stop at 0.05 eV/Å, so either may be a shelf and no true minimum.", "top_above_the_reactants_eV": {"covered": {"rev-vdW-DF2": 1.22, "r²SCAN+rVV10": 1.26, "optB88-vdW": 1.27, "RPBE": 1.3, "range": "0.08 eV, 6% of their mean size (0.05 eV without RPBE)"}, "clean": {"rev-vdW-DF2": 1.21, "r²SCAN+rVV10": 1.24, "optB88-vdW": 1.21, "RPBE": 1.26}}, "top_above_the_free_molecule_eV": {"covered": {"rev-vdW-DF2": -0.46, "r²SCAN+rVV10": -0.69, "optB88-vdW": -0.43, "RPBE": 1.92, "range": "2.61 eV, 298% of their mean size (0.26 eV without RPBE)", "signs": "differ, but only by RPBE's"}, "clean": {"rev-vdW-DF2": -1.99, "r²SCAN+rVV10": -2.32, "optB88-vdW": -2.04, "RPBE": -0.53}}, "rise_of_the_top_from_the_clean_face_eV": {"rev-vdW-DF2": 1.53, "r²SCAN+rVV10": 1.63, "optB88-vdW": 1.6, "RPBE": 2.44, "range": "0.91 eV, 51% of their mean size (0.10 eV without RPBE)", "signs": "agree"}, "entrance": "PET-MAD pressed the molecule through the layer onto the slab and lifted it off in several ways, and DFT relaxed only the highest point of the lowest one or two, with the height of its centre held and springs that keep its bonds from stretching far, which can raise it. A point whose layer then moved by over 0.8 Å is passed over, so the easiest way in may be lower. It lay 4.3 Å from the slab, and at -0.32 eV against the free molecule in rev-vdW-DF2. So no clear barrier over the gas was seen, but the potential may hide one further in.", "rates": {"about": "By transition-state theory, at kT/h over the highest in free energy of the top and the two sides, with no tunnelling, diffusion or count of equivalent paths. Where two fragments meet, a constant is per site, and is to be multiplied by both coverages. The adsorbate's atoms vibrate harmonically on a rigid slab, with imaginary modes and those under 50 cm⁻¹ raised to that, which understates the entropy of what is loosely bound. They leave out the layer's own vibrations and the entropy of its arrangements. The products apart have no energy here, so no rise to them is counted.", "°C": [200, 300, 400], "forward": {"rev-vdW-DF2_zero_point_change_to_the_top_eV": -0.14, "rev-vdW-DF2_prefactor_over_the_top_at_300_°C_per_s": "2.0e+12", "log10_rate_constant_per_s": {"rev-vdW-DF2": [0.9, 2.9, 4.3], "r²SCAN+rVV10": [0.4, 2.4, 3.9], "optB88-vdW": [0.3, 2.4, 3.9], "RPBE": [-0.1, 2.1, 3.6], "range": [1.0, 0.8, 0.7], "range_without_RPBE": [0.6, 0.5, 0.4]}}, "from_the_gas": {"about": "Of an ideal gas that is trapped at every collision, and then either leaves or takes this step, on 15 sites a nm². It assumes a free way to where the path begins, which may be a ready hole in the layer, so the real chance may be orders of magnitude lower.", "collisions_per_site_and_s_at_10_Pa": [6800.0, 6200.0, 5700.0], "log10_chance_per_collision_if_the_way_in_is_free": {"rev-vdW-DF2": [-0.9, -1.8, -2.4], "r²SCAN+rVV10": [0.0, -0.2, -0.8], "optB88-vdW": [-1.2, -2.1, -2.7], "RPBE": [-26.2, -22.7, -20.3], "range": [26.2, 22.5, 19.5], "range_without_RPBE": [1.2, 1.9, 1.9]}}}, "in_rev-vdW-DF2": {"apart": {"Ni(CH2CHCH2)2*": "Ni to 3 Si; C to 1 Ni and 1 Si; C to 1 Si"}, "along_the_path": {"before": {"eV_against_the_top_on_the_structures_mesh": -0.46, "parting_C2–H4_Å": 1.1, "bonded": "Ni to 1 Ni and 3 Si; C to 1 Si (×2)"}, "top": {"eV_against_the_top_on_the_structures_mesh": 0.0, "parting_C2–H4_Å": 1.4, "bonded": "Ni to 1 Ni and 2 Si; C to 1 Si (×3); H to 1 Si"}, "after": {"eV_against_the_top_on_the_structures_mesh": -0.79, "parting_C2–H4_Å": 2.52, "bonded": "Ni to 1 Ni and 2 Si; C to 1 Si (×3); H to 1 Si"}}, "at_the_top": {"bonds_to_the_slab_Å": {"Ni1–Si(s)": [2.25, 2.34], "Ni1–Ni(s)": [2.65], "C2–Si(s)": [1.97], "H4–Si(s)": [1.77], "C7–Si(s)": [1.94], "C15–Si(s)": [1.95]}, "own_bonds_Å": {"Ni1–C2": 2.16, "C2–H4": 1.4, "Ni1–C5": 2.05, "C2–C5": 1.42, "C5–C7": 1.49, "Ni1–C10": 2.09, "Ni1–C13": 2.26, "C10–C13": 1.38, "C13–C15": 1.49}, "bader_charge_e": -1.65, "bader_charges_e": {"Ni1": 0.14, "C2": -0.66, "C5": -0.08, "C7": -0.62, "C10": -0.12, "C13": -0.06, "C15": -0.59}, "work_function_eV": {"the_layer_alone": 5.55, "with_it": 4.67}, "wavenumbers_cm-1": "1134i 85 143 151 167 193 202 229 276 285 320 382 392 414 449 492 527 576 686 688 715 802 891 896 911 938 951 994 1058 1082 1084 1105 1117 1182 1187 1251 1268 1349 1377 1385 1396 1507 2880 2930 2983 2990 3004 3007 3028 3077 3125", "to_the_nearest_spectators_Å": ["H8–Cl(l) 2.61", "H9–Cl(l) 2.66", "H17–Cl(l) 2.72"], "structure_Å": "Ni1 0.00 0.00 1.07; C2 -0.31 -2.10 1.51; H3 -1.24 -2.31 2.06; H4 0.28 -3.25 0.97; C5 0.74 -1.51 2.26; H6 0.56 -1.39 3.34; C7 2.17 -1.58 1.83; H8 2.55 -2.60 2.04; H9 2.80 -0.90 2.42; C10 -0.15 1.59 2.42; H11 -0.88 1.15 3.10; H12 -0.46 2.53 1.96; C13 1.19 1.25 2.53; H14 1.44 0.52 3.29; C15 2.36 1.98 1.97; H16 2.38 3.03 2.34; H17 3.30 1.51 2.31; Si(s) -0.44 1.50 -0.54; Si(s) -0.75 -1.69 -0.37; Ni(s) -2.31 0.01 -0.22; Si(s) 1.12 -4.03 -0.38; Si(s) 2.53 -1.24 -0.04; Si(s) 2.54 2.13 0.03; Cl(l) 4.26 -4.53 1.63; Cl(l) 5.37 -1.49 2.05; Cl(l) 5.83 2.16 1.58"}}, "notes": ["Ni(CH2CHCH2)2* is bound differently on the clean face (Ni to 2 Ni and 1 Si; C to 1 Si (×2)), so the two faces' values are of unlike states.", "The two faces' tops are bound in unlike ways, so their difference includes a change of path.", "In RPBE the reactant lies above the free molecule at this structure, so barriers and rates from that state mean little there."], "run_times": ["a search for a fragment's layers with the learned potential PET-MAD (106 atoms): 2,197 s on 16 vCPUs (AMD EPYC).", "anneals by molecular dynamics, and relaxations with a learned potential, and not DFT (96 atoms): 116 s on one shared H100.", "relaxations with a learned potential, and not DFT (96 atoms): 2 s on one shared H100.", "rev-vdW-DF2 relaxation of a slab in our DFT code, 5 runs (96 atoms): 45 to 114 s each on 16 vCPUs (AMD EPYC).", "rev-vdW-DF2 single point on a slab in our DFT code, with a search for lower electronic states, 3 runs (96 to 113 atoms): 52 to 270 s each on 16 vCPUs (AMD EPYC, Intel Xeon).", "a search for a fragment's poses with the learned potential PET-MAD (107 atoms): 1,981 s on 16 vCPUs (AMD EPYC).", "a search for a step's saddles with the learned potential PET-MAD, 2 runs (107 to 113 atoms): 1,323 to 1,349 s each on 16 vCPUs (AMD EPYC).", "a search for a fragment's poses among spectators with the learned potential PET-MAD (113 atoms): 1,186 s on 16 vCPUs (AMD EPYC).", "rev-vdW-DF2 search for a saddle and its ends in our DFT code, with the learned potential PET-MAD choosing the steps (113 atoms): 752 s on 16 vCPUs (AMD EPYC).", "r²SCAN+rVV10 single point on a slab in our DFT code, with a search for lower electronic states, 2 runs (96 to 113 atoms): 182 to 262 s each on 16 vCPUs (AMD EPYC, Intel Xeon).", "optB88-vdW single point on a slab in our DFT code, with a search for lower electronic states, 2 runs (96 to 113 atoms): 60 to 61 s each on 16 vCPUs (AMD EPYC).", "RPBE single point on a slab in our DFT code, with a search for lower electronic states, 2 runs (96 to 113 atoms): 45 to 46 s each on 16 vCPUs (AMD EPYC).", "rev-vdW-DF2 force constants of an adsorbate by finite differences in our DFT code, 3 runs (113 atoms): 452 to 689 s each on 16 vCPUs (AMD EPYC)."]}